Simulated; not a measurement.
{"formula": "Co2VTe6", "space_group": "C2/m", "property": "Bader charges", "method": {"name": "r²SCAN+rVV10, with Bader's analysis of the density", "program": "our DFT code", "known_error": "In our tests on over 100 crystals, our DFT code's and VASP's mean charges of an element differed by 0.01 e in the median, and by about 0.3 e at most, in perchlorates, where our DFT code's match a calculation with all the electrons."}, "notes": ["Sites are numbered by element in the order of the structure's list, and are given only where an element's atoms differ by 0.05 e or more.", "A Bader charge is not an oxidation state: in a salt it's usually smaller, and in an alloy it also counts how the atoms share the space.", "Our own script averages the atoms' charges, and gives any maximum of the density on a bond between two like atoms of a non-metal or metalloid to those atoms.", "Electrons between the atoms, as in an electride, count as an atom's unless the density has a maximum there.", "The values leave out spin–orbit coupling.", "The remaining notes are on the crystal's structure and ground state.", "r²SCAN+rVV10 can give a metal moments that are too large, or that the real one lacks, and can choose the wrong order."], "caution": "The crystal's structure or ground state is in some doubt; see the notes after the results.", "structure": {"cell": {"a": 13.098, "b": 3.672, "c": 10.397, "beta": 118.87}, "sites": [["Co", "4i", 0.3435, 0, 0.6812], ["V", "2a", 0, 0, 0], ["Te", "4i", 0.0048, 0, 0.2606], ["Te", "4i", 0.3099, 0, 0.4179], ["Te", "4i", 0.3286, 0, 0.9156]], "relaxed_in": "r²SCAN+rVV10", "starting_structure": "a calculated one from the Alexandria database"}, "values": {"mean_charges_e": {"Co": 0.12, "V": 1.13, "Te": -0.23}, "charges_of_unlike_sites_e": {"Te1": -0.27, "Te2": 0.01, "Te3": -0.42}, "mean_basin_volumes_Å3": {"Co": 11.9, "V": 11.2, "Te": 30.7}}, "ground_state": {"method": "r²SCAN+rVV10", "program": "our DFT code", "energy_above_hull_meV_per_atom": 82, "magnetic_order": "antiferromagnetic"}, "notes_on_the_results": {"notes": ["The remaining notes are on the crystal's structure and ground state.", "In its magnetic order, a distortion strains the crystal by up to 1.2% and shifts atoms by up to 0.05 Å, which is averaged out in the structure that is given."]}, "run_times": {"this_property": ["Our DFT code, r²SCAN+rVV10 single point with Bader charges (18 atoms, 216 k-points, spin-polarised): 2.9 min on 16 vCPUs (Intel Xeon)."]}}